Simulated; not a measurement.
{"formula": "C14H18Br2N2S2", "space_group": "P-1", "property": "spin–orbit splittings at the band edges", "method": {"name": "r²SCAN with spin–orbit coupling", "program": "dft", "known_error": "In our tests on 11 semiconductors with no atom heavier than tellurium, r²SCAN's split-off energies were typically 5% under the measured ones (in Carrier and Wei, arXiv:cond-mat/0403409), while its gaps are usually too narrow, and its spin splittings have had only one test against measurement (Sakano et al., arXiv:1205.3005)."}, "notes": ["The bands, and so the gap, were made self-consistent with spin–orbit coupling, with no atom moved.", "The crystal has an inversion, which with time reversal keeps every level twofold, so no band's spins are split.", "Coordinates of k are in the reciprocal axes of the conventional cell.", "The remaining notes are on the crystal's structure and ground state.", "In a crystal of molecules, the gap in r²SCAN+rVV10 was typically 35 to 45% narrower than by G₀W₀ in our tests."], "structure": {"cell": {"a": 4.992, "b": 8.217, "c": 9.709, "alpha": 86.68, "beta": 85.47, "gamma": 88.2}, "sites": [["C", "2i", 0.0604, 0.2661, 0.4534], ["C", "2i", 0.0911, 0.4493, 0.0381], ["C", "2i", 0.1001, 0.231, 0.6061], ["C", "2i", 0.1591, 0.8171, 0.3108], ["C", "2i", 0.2875, 0.3359, 0.2182], ["C", "2i", 0.3222, 0.3109, 0.3691], ["C", "2i", 0.4286, 0.2575, 0.1127], ["H", "2i", -0.0224, 0.1593, 0.411], ["H", "2i", 0.0881, 0.6343, 0.5597], ["H", "2i", 0.1306, 0.8391, 0.2007], ["H", "2i", 0.178, 0.3393, 0.6486], ["H", "2i", 0.2388, 0.9279, 0.3476], ["H", "2i", 0.2538, 0.1339, 0.617], ["H", "2i", 0.3133, 0.7204, 0.3194], ["H", "2i", 0.3971, 0.4234, 0.4063], ["H", "2i", 0.4769, 0.2162, 0.3854], ["N", "2i", 0.0965, 0.444, 0.173], ["S", "2i", 0.3222, 0.3208, 0.9536], ["Br", "2i", 0.2959, 0.9, 0.8722]], "relaxed_in": "r²SCAN+rVV10", "starting_structure": "a measured one from the Crystallography Open Database"}, "values": {"r²SCAN_gap_without_the_coupling_eV": 2.34, "r²SCAN_gap_with_the_coupling_eV": 2.34, "valence_top_at": "near k = (0.17, −0.33, 0.5)", "conduction_bottom_at": "zone-boundary point k = (0.5, 0, 0.5)", "valence_spin_splitting_meV": 0, "valence_spin_splitting_coefficient_α_eV_Å": 0, "conduction_spin_splitting_meV": 0, "conduction_spin_splitting_coefficient_α_eV_Å": 0}, "ground_state": {"method": "r²SCAN+rVV10", "program": "dft", "energy_above_hull_meV_per_atom": 215, "magnetic_order": "none"}, "notes_on_the_results": {"notes": ["Without the coupling, neither edge is a threefold level that lies clear of the other bands, so no split-off energy is given.", "The remaining notes are on the crystal's structure and ground state.", "Its volume ends 7% smaller than in the measured structure from which it began. The calculation leaves out thermal and zero-point expansion."]}, "run_times": {"this_property": ["r²SCAN single point, 2 runs (38 atoms): 6 s (30 k-points) and 11 s (96 k-points) on 16 vCPUs (AMD EPYC).", "r²SCAN single point with band energies, 3 runs (38 atoms, 30 k-points): from 9 s (bands at 30 k-points) to 18 s (bands at 108 k-points) on 16 vCPUs (AMD EPYC), summing to 41 s.", "r²SCAN+SOC single point with band energies (38 atoms, 30 k-points, with a search for the band edges over many further k-points): 22 s on 16 vCPUs (AMD EPYC).", "Together these used 21 vCPU-minutes."]}}